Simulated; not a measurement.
{"step": "Ti(N(CH3)2)2(Cp)* → Ti(N(CH3)2)(Cp)* + N(CH3)2*", "abbreviations": {"Cp": "cyclopentadienyl, C5H5"}, "face": "TiN(100)", "about": "Part of a network of reactions for the thermal atomic layer deposition of TiN on itself. The slab was cut from the crystal at rev-vdW-DF2's lattice (a = 4.230 Å), and is 6.4 Å thick, with its lowest 50% of atoms held and N and Ti outermost. In rev-vdW-DF2 it had the lowest surface energy of 6 endings with the film's own formula, of 6 low-index faces that aren't polar, each in its smallest cell. In rev-vdW-DF2's tests of this slab with Cl, CO and an adatom, a finer k-mesh than the energies' moved an energy of adsorption by up to 0.03 eV (1.4%), a wider cell (where the site was the same) by 0.010 eV (0.5%), and more held layers by 0.12 eV (6.2%), where the percentages are of those energies' mean size. Its low work function can bring the program's warning of density in the vacuum, but 7.5 Å more vacuum moved the energies of NH₃, NH₂ and Br by under 0.001 eV (0.1% of their binding). Vibrations are taken on a rigid slab, so by the reduced mass the stretch of a bond to one of its N, other than H's, can be a quarter or more too low.", "method": "Plane-wave PAW DFT in our DFT code. rev-vdW-DF2 made the structures and vibrations, from starts that learned potentials proposed, and r²SCAN+rVV10, optB88-vdW and RPBE are single points on those structures. optB88-vdW is close kin to rev-vdW-DF2, so their agreement shows little, and RPBE has no dispersion, so it binds large fragments too weakly. A star marks what is adsorbed. Each fragment is alone in its cell on a clean face, where a film that grows is crowded and rough. Energies are electronic, with no zero-point energy unless they say so. The slab is Ti60N60, with its lowest 60 atoms held, in a cell of 1.34 nm² by 25 Å, with a dipole correction. Its k-mesh is 2×2 shifted for structures and 2×2 shifted for energies, which are extrapolated from a Gaussian smearing of 0.2 eV. Each energy had a search for lower electronic states. rev-vdW-DF2's also tested for a magnet, and the other methods have spin only where it found one. Wavenumbers are with the slab held still, so by the reduced mass the stretch of a bond to one of its atoms is too low, by up to about half where that atom is much the lighter. Reactants and products are each at their lowest found, and apart, from runs that aren't among those timed here. Atoms count as bonded within 1.22 times the sum of their covalent radii plus 0.1 Å, and hollows of different stacking aren't told apart.", "search": "The learned potential PET-MAD began 18 scans and 40 guesses with the bonds half made, and refined the lowest, which it also tried at 24 other places. Another learned potential climbed from 32 copies of the lowest tops. DFT tried 3 of the lowest paths, and a lower one may exist. Moves between sites and conformers are taken to be faster than the step. One calculator jumped between all these structures, which is the likely cause of any warning on its trajectory's energy.", "known_errors": ["Against 15 barriers of small molecules on Ru, Rh, Ir and NiAl, derived from measurements (three are those of functionals that match molecular beams, one of them RPBE), the mean absolute error was 0.41 eV (46% of the mean size) in rev-vdW-DF2, 0.50 (55%) in r²SCAN+rVV10, 0.35 (39%) in optB88-vdW and 0.16 (18%) in RPBE. On average rev-vdW-DF2 put the 7 from the gas 0.56 eV (77%) too low, the 5 splittings on the surface 0.29 eV (31%) too low and the 3 recombinations 0.28 eV (22%) too high. In rev-vdW-DF2, 29 differences between them of over 0.2 eV (0.87 on average) were 58% off, and 86% had the right sign. So rev-vdW-DF2 missed our pass mark (0.2 eV and 25%, with differences under 50% off and 85% right in sign). RPBE met it. Trends between faces are barely tested. No measured case had a halogen, a precursor or a large ligand, or was on Mo or a silicide.", "In all 26 whole reactions that were checked against tabulated enthalpies (of metal halides, carbonyls and RuO₄), all four methods put the way from the gaseous precursor to the film too far uphill, by a mean 1.6 to 1.9 eV a molecule (47% to 57% of the mean size). Their spread doesn't show this error, and how it's shared among the steps is unknown.", "A random 162 steps were searched again on PET-MAD alone, about three times as hard and from another seed. In rev-vdW-DF2 its top was over 0.1 eV lower (about 14% of a typical barrier) in 24, and that much higher in 11. Only 10 of the lower ones were converged saddles that lead to the products, and those were at most 0.5 eV lower.", "As a test of the program alone, VASP made r²SCAN+rVV10 single points on the same structures for 1099 steps of smaller fragments without spin. Its barriers differed from our DFT code's by a mean 0.004 eV (0.6% of their mean size), and by at most 0.03."], "outcome": "The top is a saddle that was converged on DFT's forces, with a negative curvature along its mode. DFT relaxations from its two sides gave the structures before and after it. Those could stop at 0.05 eV/Å, so either may be a shelf and no true minimum.", "top_above_the_reactants_eV": {"rev-vdW-DF2": 1.32, "r²SCAN+rVV10": 1.26, "optB88-vdW": 1.28, "RPBE": 0.98, "range": "0.34 eV, 28% of their mean size (0.06 eV without RPBE)"}, "reaction_energy_eV": {"rev-vdW-DF2": 0.55, "r²SCAN+rVV10": 0.49, "optB88-vdW": 0.53, "RPBE": 0.03, "range": "0.52 eV, 130% of their mean size (0.06 eV without RPBE)", "signs": "too near zero to tell"}, "rates": {"about": "By transition-state theory, at kT/h over the highest in free energy of the top and the two sides, with no tunnelling, diffusion or count of equivalent paths. Where two fragments meet, a constant is per site, and is to be multiplied by both coverages. The adsorbate's atoms vibrate harmonically on a rigid slab, with imaginary modes and those under 50 cm⁻¹ raised to that, which understates the entropy of what is loosely bound.", "°C": [200, 300, 400], "forward": {"rev-vdW-DF2_zero_point_change_to_the_top_eV": -0.08, "rev-vdW-DF2_prefactor_over_the_top_at_300_°C_per_s": "2.9e+13", "log10_rate_constant_per_s": {"rev-vdW-DF2": [0.2, 2.6, 4.3], "r²SCAN+rVV10": [0.8, 3.1, 4.7], "optB88-vdW": [0.6, 2.9, 4.6], "RPBE": [3.8, 5.5, 6.8], "range": [3.6, 2.9, 2.5], "range_without_RPBE": [0.6, 0.5, 0.4]}}, "backward": {"rev-vdW-DF2_zero_point_change_to_the_top_eV": 0.02, "rev-vdW-DF2_prefactor_over_the_top_at_300_°C_per_s": "5.5e+11", "log10_rate_constant_per_s": {"rev-vdW-DF2": [3.3, 4.8, 5.8], "r²SCAN+rVV10": [3.3, 4.8, 5.8], "optB88-vdW": [3.5, 5.0, 6.0], "RPBE": [1.3, 3.1, 4.4], "range": [2.2, 1.9, 1.6], "range_without_RPBE": [0.2, 0.2, 0.2]}}}, "in_rev-vdW-DF2": {"apart": {"Ti(N(CH3)2)2(Cp)*": "Ti to 1 N and 4 Ti; N to 1 Ti (×2)", "Ti(N(CH3)2)(Cp)*": "Ti to 1 N and 4 Ti; N to 1 Ti", "N(CH3)2*": "N to 1 Ti"}, "along_the_path": {"before": {"eV_against_the_top_on_the_structures_mesh": -1.3, "parting_Ti1–N6_Å": 2.16, "bonded": "Ti to 1 N and 4 Ti; N to 1 Ti (×2)"}, "top": {"eV_against_the_top_on_the_structures_mesh": 0.0, "parting_Ti1–N6_Å": 3.61, "bonded": "Ti to 1 N and 4 Ti; N to 1 Ti (×2)"}, "after": {"eV_against_the_top_on_the_structures_mesh": -0.86, "parting_Ti1–N6_Å": 5.02, "bonded": "Ti to 1 N and 4 Ti; N to 1 Ti (×2)"}}, "at_the_top": {"bonds_to_the_slab_Å": {"Ti1–N(s)": [2.0], "Ti1–Ti(s)": [2.83, 2.89, 3.24, 3.29], "N6–Ti(s)": [2.21], "N15–Ti(s)": [2.22]}, "own_bonds_Å": {"C2–N6": 1.46, "N6–C7": 1.46, "Ti1–N15": 2.08, "C11–N15": 1.46, "N15–C16": 1.47, "Ti1–C20": 2.35, "Ti1–C22": 2.39, "C20–C22": 1.42, "Ti1–C24": 2.4, "C22–C24": 1.42, "Ti1–C26": 2.39, "C24–C26": 1.42, "Ti1–C28": 2.36, "C20–C28": 1.43, "C26–C28": 1.42}, "bader_charge_e": -0.4, "bader_charges_e": {"Ti1": 1.4, "C2": 0.33, "N6": -1.1, "C7": 0.34, "C11": 0.31, "N15": -1.15, "C16": 0.31, "C20": -0.16, "C22": -0.13, "C24": -0.15, "C26": -0.15, "C28": -0.19}, "work_function_eV": {"clean": 3.18, "with_it": 3.19}, "d_band_centre_of_the_bonded_atoms_when_clean_eV": 0.79, "moment_of_the_cell_μB": 0.8, "largest_move_of_a_slab_atom_Å": 0.29, "wavenumbers_cm-1": "151i 53 71 75 90 112 116 123 147 158 182 186 200 229 243 254 263 278 282 302 303 309 329 373 439 469 499 588 596 744 751 769 819 829 846 868 905 910 994 1004 1012 1021 1049 1051 1054 1059 1092 1105 1106 1116 1118 1177 1199 1243 1347 1359 1365 1365 1383 1392 1405 1409 1413 1418 1421 1427 1433 1439 1453 1454 2807 2815 2820 2826 2847 2879 2887 2899 2942 2976 2999 3025 3120 3122 3135 3142 3150", "structure_Å": "Ti1 0.00 0.00 2.07; C2 -3.91 -0.31 2.75; H3 -3.64 -1.24 2.23; H4 -3.46 -0.35 3.76; H5 -5.02 -0.33 2.92; N6 -3.51 0.86 1.98; C7 -3.81 2.03 2.79; H8 -3.21 2.05 3.73; H9 -4.88 2.06 3.10; H10 -3.59 2.96 2.25; C11 2.17 2.08 2.73; H12 2.19 2.06 3.84; H13 2.58 3.07 2.43; H14 2.83 1.29 2.36; N15 0.81 1.91 2.22; C16 -0.06 2.87 2.89; H17 0.23 3.92 2.64; H18 0.00 2.77 3.99; H19 -1.11 2.74 2.58; C20 -0.83 -0.59 4.18; H21 -1.68 -0.07 4.61; C22 0.53 -0.24 4.39; H23 0.88 0.61 4.96; C24 1.34 -1.17 3.68; H25 2.43 -1.16 3.62; C26 0.48 -2.11 3.07; H27 0.79 -2.97 2.47; C28 -0.86 -1.76 3.37; H29 -1.75 -2.32 3.08; Ti(s) 1.47 -1.09 -0.09; Ti(s) -1.53 -1.83 -0.12; Ti(s) -2.39 1.10 0.10; Ti(s) 0.65 1.90 0.00; N(s) -0.43 0.04 0.11"}}, "notes": ["Whatever has over nine atoms other than H is in a wider cell than the rest. Each energy is taken against its own cell's clean slab."], "run_times": ["a search for a fragment's poses with the learned potential PET-MAD (149 atoms): 1,219 s on 16 vCPUs (AMD EPYC).", "a search for a step's saddles with the learned potential PET-MAD (149 atoms): 2,629 s on 16 vCPUs (AMD EPYC).", "rev-vdW-DF2 search for a saddle and its ends in our DFT code, with the learned potential PET-MAD choosing the steps, 2 runs (149 atoms): 2,052 to 3,377 s each on 16 vCPUs (AMD EPYC).", "rev-vdW-DF2 relaxation of a slab in our DFT code (120 atoms): 53 s on 16 vCPUs (AMD EPYC).", "rev-vdW-DF2 single point on a slab in our DFT code, with a search for lower electronic states, 3 runs (120 to 149 atoms): 85 to 1,931 s each on 16 vCPUs (AMD EPYC, Intel Xeon).", "r²SCAN+rVV10 single point on a slab in our DFT code, with a search for lower electronic states, 2 runs (120 to 149 atoms): 297 to 609 s each on 16 vCPUs (Intel Xeon).", "optB88-vdW single point on a slab in our DFT code, with a search for lower electronic states, 2 runs (120 to 149 atoms): 63 to 1,089 s each on 16 vCPUs (AMD EPYC, Intel Xeon).", "RPBE single point on a slab in our DFT code, with a search for lower electronic states, 2 runs (120 to 149 atoms): 45 to 355 s each on 16 vCPUs (AMD EPYC, Intel Xeon).", "searches for saddles and their ends with a learned potential, and not DFT (149 atoms): 21 s on one shared H100.", "rev-vdW-DF2 force constants of an adsorbate by finite differences in our DFT code, 5 runs (149 atoms): 1,880 to 3,481 s each on 16 vCPUs (AMD EPYC, Intel Xeon)."]}